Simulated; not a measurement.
{"series": "A surface atom hands back one end group and leaves with two (the surface: Ge(111), with one H on each top Ge atom; the site: 1; the atom's end groups: X₃; the atom's bonds to the solid: 1; the added atom: Ge; the group that moves: X)", "what_changes": "the halogen X", "about": "These values are gathered from the members' own records, and the series may have further members that aren't given here. A pair of members is compared in the methods that have both. The methods disagree on it if two put it in opposite orders, each by more than any stated margin, and it's otherwise too close to tell if one is within that margin. Signs are counted likewise. A percentage is null where the mean size is within the margin. Agreement between methods doesn't show that they're right.", "quantities": [{"quantity": "the barrier from the lowest earlier minimum on the surface to the saddle, in eV", "methods_and_checks": ["Plane-wave PAW DFT on slabs in VASP 6.6.1, with no zero-point terms. A learned potential proposed the structures, r²SCAN+rVV10 converged them, and any other method is a single point on those. Against seven measured activation energies of eliminations from silanes, halodisilanes and germanes in the gas, r²SCAN+rVV10 with zero-point terms was off by 0.18 eV on average (8%), and missed our mark on the changes between like reactions (0.28 eV off, or about 100% of their mean size). On those molecules ωB97M-V (7%) and CCSD(T) (5%) met our marks. Taking SiF₂, SiCl₂, GeCl₂ or GeBr₂ out of a whole dimer on a perfect (100) terrace needed about twice the energy that their measured desorption temperatures imply (2.1 eV or 93% more, for an assumed prefactor of 10¹⁴ per second), which missed our mark, so a real face probably loses them by another route. These checks, and any counts of repeated searches, are from calculations in our DFT code, another code. The quickest 26 of 28 steps that were searched afresh in both codes had the same sort of outcome, though in one a search found only a part of the path. Their r²SCAN+rVV10 barriers and other energies differed by a mean 0.018 eV (under 2%), and by at most 0.05 eV but for two reaction energies (0.13 and 0.28 eV), whose searches probably found different products. The other 2 weren't compared. RPBE has no dispersion term, so can put a state that dispersion binds, as it does a large adsorbed molecule, far too high. The methods' agreement is therefore also counted without it. A value “on a cluster” is a hybrid's on the slab, corrected to the named method on a cluster that is cut from it, and so isn't independent of that hybrid's."], "members": [{"member": "F", "r²SCAN+rVV10": 1.1, "HSE06-D3(BJ)": 1.25, "rev-vdW-DF2": 0.88, "RPBE": 1.0, "ωB97M-V on a cluster": 1.15}, {"member": "Cl", "r²SCAN+rVV10": 1.14, "HSE06-D3(BJ)": 1.23, "rev-vdW-DF2": 0.9, "RPBE": 0.95, "ωB97M-V on a cluster": 1.23}, {"member": "Br", "r²SCAN+rVV10": 1.04, "HSE06-D3(BJ)": 1.11, "rev-vdW-DF2": 0.81, "RPBE": 0.82, "ωB97M-V on a cluster": 1.15}, {"member": "I", "r²SCAN+rVV10": 0.93, "HSE06-D3(BJ)": 1.0, "rev-vdW-DF2": 0.72, "RPBE": 0.72, "ωB97M-V on a cluster": 1.08}], "agreement": {"margin": 0.03, "all methods but RPBE and ωB97M-V on a cluster": {"on_each_member's_sign": {"agree": 4, "disagree": 0}, "on_each_pair's_order": {"agree": 5, "disagree": 0, "too_close_to_tell": 1}}, "all methods": {"on_each_member's_sign": {"agree": 4, "disagree": 0}, "on_each_pair's_order": {"agree": 4, "disagree": 1, "too_close_to_tell": 1}}, "HSE06-D3(BJ) against r²SCAN+rVV10": {"on_each_member's_sign": {"agree": 4, "disagree": 0}, "on_each_pair's_order": {"agree": 5, "disagree": 0, "too_close_to_tell": 1}, "mean_difference": 0.095, "mean_absolute_difference_as_percent_of_the_mean_size": 9.0, "mean_absolute_difference_in_changes_between_members_as_percent_of_their_mean_size": 37.7}, "rev-vdW-DF2 against r²SCAN+rVV10": {"on_each_member's_sign": {"agree": 4, "disagree": 0}, "on_each_pair's_order": {"agree": 5, "disagree": 0, "too_close_to_tell": 1}, "mean_difference": -0.225, "mean_absolute_difference_as_percent_of_the_mean_size": 21.4, "mean_absolute_difference_in_changes_between_members_as_percent_of_their_mean_size": 14.5}, "RPBE against r²SCAN+rVV10": {"on_each_member's_sign": {"agree": 4, "disagree": 0}, "on_each_pair's_order": {"agree": 5, "disagree": 1}, "mean_difference": -0.18, "mean_absolute_difference_as_percent_of_the_mean_size": 17.1, "mean_absolute_difference_in_changes_between_members_as_percent_of_their_mean_size": 55.1}, "ωB97M-V on a cluster against r²SCAN+rVV10": {"on_each_member's_sign": {"agree": 4, "disagree": 0}, "on_each_pair's_order": {"agree": 5, "disagree": 0, "too_close_to_tell": 1}, "mean_difference": 0.1, "mean_absolute_difference_as_percent_of_the_mean_size": 9.5, "mean_absolute_difference_in_changes_between_members_as_percent_of_their_mean_size": 46.4}}}, {"quantity": "the largest rise on the whole way from the reactants to the products, any desorption included, in eV", "methods_and_checks": ["Plane-wave PAW DFT on slabs in VASP 6.6.1, with no zero-point terms. A learned potential proposed the structures, r²SCAN+rVV10 converged them, and any other method is a single point on those. Against seven measured activation energies of eliminations from silanes, halodisilanes and germanes in the gas, r²SCAN+rVV10 with zero-point terms was off by 0.18 eV on average (8%), and missed our mark on the changes between like reactions (0.28 eV off, or about 100% of their mean size). On those molecules ωB97M-V (7%) and CCSD(T) (5%) met our marks. Taking SiF₂, SiCl₂, GeCl₂ or GeBr₂ out of a whole dimer on a perfect (100) terrace needed about twice the energy that their measured desorption temperatures imply (2.1 eV or 93% more, for an assumed prefactor of 10¹⁴ per second), which missed our mark, so a real face probably loses them by another route. These checks, and any counts of repeated searches, are from calculations in our DFT code, another code. The quickest 26 of 28 steps that were searched afresh in both codes had the same sort of outcome, though in one a search found only a part of the path. Their r²SCAN+rVV10 barriers and other energies differed by a mean 0.018 eV (under 2%), and by at most 0.05 eV but for two reaction energies (0.13 and 0.28 eV), whose searches probably found different products. The other 2 weren't compared. RPBE has no dispersion term, so can put a state that dispersion binds, as it does a large adsorbed molecule, far too high. The methods' agreement is therefore also counted without it. A value “on a cluster” is a hybrid's on the slab, corrected to the named method on a cluster that is cut from it, and so isn't independent of that hybrid's."], "members": [{"member": "F", "r²SCAN+rVV10": 1.21, "HSE06-D3(BJ)": 1.28, "rev-vdW-DF2": 0.88, "RPBE": 1.0, "ωB97M-V on a cluster": 1.15}, {"member": "Cl", "r²SCAN+rVV10": 1.14, "HSE06-D3(BJ)": 1.28, "rev-vdW-DF2": 0.9, "RPBE": 0.95, "ωB97M-V on a cluster": 1.23}, {"member": "Br", "r²SCAN+rVV10": 1.06, "HSE06-D3(BJ)": 1.27, "rev-vdW-DF2": 0.82, "RPBE": 0.82, "ωB97M-V on a cluster": 1.15}, {"member": "I", "r²SCAN+rVV10": 0.96, "HSE06-D3(BJ)": 1.27, "rev-vdW-DF2": 0.8, "RPBE": 0.72, "ωB97M-V on a cluster": 1.08}], "agreement": {"margin": 0.03, "all methods but RPBE and ωB97M-V on a cluster": {"on_each_member's_sign": {"agree": 4, "disagree": 0}, "on_each_pair's_order": {"agree": 0, "disagree": 0, "too_close_to_tell": 6}}, "all methods": {"on_each_member's_sign": {"agree": 4, "disagree": 0}, "on_each_pair's_order": {"agree": 0, "disagree": 1, "too_close_to_tell": 5}}, "HSE06-D3(BJ) against r²SCAN+rVV10": {"on_each_member's_sign": {"agree": 4, "disagree": 0}, "on_each_pair's_order": {"agree": 0, "disagree": 0, "too_close_to_tell": 6}, "mean_difference": 0.183, "mean_absolute_difference_as_percent_of_the_mean_size": 16.7, "mean_absolute_difference_in_changes_between_members_as_percent_of_their_mean_size": 95.2}, "rev-vdW-DF2 against r²SCAN+rVV10": {"on_each_member's_sign": {"agree": 4, "disagree": 0}, "on_each_pair's_order": {"agree": 4, "disagree": 0, "too_close_to_tell": 2}, "mean_difference": -0.242, "mean_absolute_difference_as_percent_of_the_mean_size": 22.2, "mean_absolute_difference_in_changes_between_members_as_percent_of_their_mean_size": 61.4}, "RPBE against r²SCAN+rVV10": {"on_each_member's_sign": {"agree": 4, "disagree": 0}, "on_each_pair's_order": {"agree": 6, "disagree": 0}, "mean_difference": -0.22, "mean_absolute_difference_as_percent_of_the_mean_size": 20.1, "mean_absolute_difference_in_changes_between_members_as_percent_of_their_mean_size": 21.7}, "ωB97M-V on a cluster against r²SCAN+rVV10": {"on_each_member's_sign": {"agree": 4, "disagree": 0}, "on_each_pair's_order": {"agree": 4, "disagree": 1, "too_close_to_tell": 1}, "mean_difference": 0.06, "mean_absolute_difference_as_percent_of_the_mean_size": 8.2, "mean_absolute_difference_in_changes_between_members_as_percent_of_their_mean_size": 65.1}}}, {"quantity": "the reaction energy, in eV", "methods_and_checks": ["Plane-wave PAW DFT on slabs in VASP 6.6.1, with no zero-point terms. A learned potential proposed the structures, r²SCAN+rVV10 converged them, and any other method is a single point on those. Against seven measured activation energies of eliminations from silanes, halodisilanes and germanes in the gas, r²SCAN+rVV10 with zero-point terms was off by 0.18 eV on average (8%), and missed our mark on the changes between like reactions (0.28 eV off, or about 100% of their mean size). On those molecules ωB97M-V (7%) and CCSD(T) (5%) met our marks. Taking SiF₂, SiCl₂, GeCl₂ or GeBr₂ out of a whole dimer on a perfect (100) terrace needed about twice the energy that their measured desorption temperatures imply (2.1 eV or 93% more, for an assumed prefactor of 10¹⁴ per second), which missed our mark, so a real face probably loses them by another route. These checks, and any counts of repeated searches, are from calculations in our DFT code, another code. The quickest 26 of 28 steps that were searched afresh in both codes had the same sort of outcome, though in one a search found only a part of the path. Their r²SCAN+rVV10 barriers and other energies differed by a mean 0.018 eV (under 2%), and by at most 0.05 eV but for two reaction energies (0.13 and 0.28 eV), whose searches probably found different products. The other 2 weren't compared. RPBE has no dispersion term, so can put a state that dispersion binds, as it does a large adsorbed molecule, far too high. The methods' agreement is therefore also counted without it. A value “on a cluster” is a hybrid's on the slab, corrected to the named method on a cluster that is cut from it, and so isn't independent of that hybrid's."], "members": [{"member": "F", "r²SCAN+rVV10": 1.21, "HSE06-D3(BJ)": 1.28, "rev-vdW-DF2": 0.87, "RPBE": 0.46, "ωB97M-V on a cluster": 1.04}, {"member": "Cl", "r²SCAN+rVV10": 1.13, "HSE06-D3(BJ)": 1.28, "rev-vdW-DF2": 0.86, "RPBE": 0.18, "ωB97M-V on a cluster": 1.06}, {"member": "Br", "r²SCAN+rVV10": 1.06, "HSE06-D3(BJ)": 1.27, "rev-vdW-DF2": 0.82, "RPBE": 0.04, "ωB97M-V on a cluster": 1.05}, {"member": "I", "r²SCAN+rVV10": 0.96, "HSE06-D3(BJ)": 1.27, "rev-vdW-DF2": 0.8, "RPBE": -0.07, "ωB97M-V on a cluster": 1.04}], "agreement": {"margin": 0.03, "all methods but RPBE and ωB97M-V on a cluster": {"on_each_member's_sign": {"agree": 4, "disagree": 0}, "on_each_pair's_order": {"agree": 0, "disagree": 0, "too_close_to_tell": 6}}, "all methods": {"on_each_member's_sign": {"agree": 3, "disagree": 1}, "on_each_pair's_order": {"agree": 0, "disagree": 0, "too_close_to_tell": 6}}, "HSE06-D3(BJ) against r²SCAN+rVV10": {"on_each_member's_sign": {"agree": 4, "disagree": 0}, "on_each_pair's_order": {"agree": 0, "disagree": 0, "too_close_to_tell": 6}, "mean_difference": 0.185, "mean_absolute_difference_as_percent_of_the_mean_size": 17.0, "mean_absolute_difference_in_changes_between_members_as_percent_of_their_mean_size": 95.1}, "rev-vdW-DF2 against r²SCAN+rVV10": {"on_each_member's_sign": {"agree": 4, "disagree": 0}, "on_each_pair's_order": {"agree": 4, "disagree": 0, "too_close_to_tell": 2}, "mean_difference": -0.252, "mean_absolute_difference_as_percent_of_the_mean_size": 23.2, "mean_absolute_difference_in_changes_between_members_as_percent_of_their_mean_size": 69.5}, "RPBE against r²SCAN+rVV10": {"on_each_member's_sign": {"agree": 3, "disagree": 1}, "on_each_pair's_order": {"agree": 6, "disagree": 0}, "mean_difference": -0.938, "mean_absolute_difference_as_percent_of_the_mean_size": 86.0, "mean_absolute_difference_in_changes_between_members_as_percent_of_their_mean_size": 111.0}, "ωB97M-V on a cluster against r²SCAN+rVV10": {"on_each_member's_sign": {"agree": 4, "disagree": 0}, "on_each_pair's_order": {"agree": 0, "disagree": 0, "too_close_to_tell": 6}, "mean_difference": -0.0425, "mean_absolute_difference_as_percent_of_the_mean_size": 7.6, "mean_absolute_difference_in_changes_between_members_as_percent_of_their_mean_size": 98.8}}}]}